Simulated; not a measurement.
{"formula": "Pb(SeO3)2", "space_group": "P2_1/c", "property": "effective masses", "method": {"name": "r²SCAN without spin–orbit coupling or phonons, as the bare bands' conductivity masses, averaged over each edge's carriers at 300 K", "program": "The DFT code and BoltzTraP2 26.3.1", "known_error": "In our tests against HSE06 with spin–orbit coupling, r²SCAN's mean masses were 8% off for the electrons of 12 semiconductors and 13% off for the holes of nine, which were mostly too light."}, "notes": ["A carrier's mass is the harmonic mean over directions.", "The distance to the next band is the least at one k-point, among the states within 0.1 eV of the edge.", "Spin–orbit coupling on its heavy atoms can change the masses markedly.", "Coordinates of k are in the reciprocal axes of the conventional cell.", "The remaining notes are on the crystal's structure and ground state.", "The gap in r²SCAN is typically 20 to 30% too narrow, by our tests."], "structure": {"cell": {"a": 4.866, "b": 8.874, "c": 7.18, "beta": 110.12}, "sites": [["Pb", "2a", 0, 0, 0], ["Se", "4e", 0.363, 0.1537, 0.6893], ["O", "4e", 0.0824, 0.062, 0.7308], ["O", "4e", 0.276, 0.1618, 0.2086], ["O", "4e", 0.3685, 0.6526, 0.58]], "relaxed_in": "r²SCAN", "starting_structure": "a calculated one from the Materials Project"}, "values": {"electron_mass_mₑ": 0.74, "electron_masses_by_direction_mₑ": {"at 16° from the normal to the bc plane": 0.5, "along b": 0.66, "at 16° from c": 1.9}, "electron_density_of_states_mass_mₑ": 1.3, "effective_density_of_conduction_states_at_300_K_per_cm3": 3.6e+19, "conduction_bottom_at": "near k = (0.33, 0, −0.67)", "distance_to_the_next_conduction_band_eV": 1.23, "hole_mass_mₑ": 2.8, "hole_masses_by_direction_mₑ": {"at 6° from the normal to the bc plane": 2.3, "along b": 2.4, "at 6° from c": 4.5}, "hole_density_of_states_mass_mₑ": 3.1, "effective_density_of_valence_states_at_300_K_per_cm3": 1.4e+20, "valence_top_at": "Γ", "distance_to_the_next_valence_band_eV": 0.18}, "ground_state": {"method": "r²SCAN", "program": "dft", "energy_above_hull_meV_per_atom": 94, "magnetic_order": "none"}, "run_times": {"this_property": ["r²SCAN single point with band energies, 5 runs (18 atoms, 40 k-points): from 11 s (bands at 70 k-points) to 21 s (bands at 320 k-points) on 16 vCPUs (AMD EPYC), summing to 91 s.", "r²SCAN single point with band energies (18 atoms, 40 k-points, bands at 1 k-point): 13 s on 4 vCPUs (AMD EPYC).", "BoltzTraP2, band interpolation and Boltzmann transport (18 atoms, 5 bands, 589 irreducible k-points): 9 s on 4 vCPUs (AMD EPYC).", "Together these used 26 vCPU-minutes."]}}